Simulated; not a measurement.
{"formula": "Ba6Si2O", "space_group": "P2_1/c", "property": "elastic stiffness", "method": {"name": "r²SCAN, from the stresses under strains of about 1% with the atoms relaxed, at 0 K", "program": "dft", "known_error": "In our tests of r²SCAN on semiconductors and insulators without moments, the bulk modulus was typically 6% from the measured one (167 crystals), and the shear modulus 4%, mostly too high (57)."}, "notes": ["The constants are the independent ones, in Voigt's notation, with x along a and y in the plane of a and b.", "The first three moduli are a polycrystal's, as Hill's means of Reuss's and Voigt's bounds, and they give the sound speeds and the Debye temperature. The hydrostatic bulk modulus is a single crystal's, in the limit of zero pressure. The minimum conductivity is Cahill's estimate of what vibrations alone would carry in the same solid fully disordered, at high temperature, and isn't the crystal's.", "An elastically stable crystal can still have unstable vibrations."], "caution": "The crystal's structure or ground state is in some doubt; see the notes after the results.", "values": {"bulk_modulus_GPa": 22.6, "shear_modulus_GPa": 12.1, "young_modulus_GPa": 30.7, "poisson_ratio": 0.27, "elastically_stable": true, "elastic_constants_GPa": {"C11": 40.1, "C12": 18.0, "C13": 16.8, "C22": 29.3, "C23": 14.8, "C33": 37.1, "C44": 16.7, "C55": 13.0, "C66": 13.9, "C15": 0.4, "C25": 1.0, "C35": -1.9, "C46": 0.6}, "density_g_per_cm3": 4.39, "hydrostatic_bulk_modulus_GPa": 22.3, "bulk_modulus_bounds_GPa": [22.3, 22.9], "shear_modulus_bounds_GPa": [11.6, 12.5], "universal_anisotropy_index": 0.42, "bulk_over_shear_modulus": 1.87, "young_moduli_along_x_y_z_GPa": [27.0, 19.3, 27.2], "linear_compressibilities_along_x_y_z_per_TPa": [9.5, 21.1, 14.2], "longitudinal_sound_speed_km_per_s": 2.97, "transverse_sound_speed_km_per_s": 1.66, "mean_sound_speed_km_per_s": 1.84, "debye_temperature_K": 164, "minimum_lattice_thermal_conductivity_W_per_m_K": 0.31}, "structure": {"cell": {"a": 7.584, "b": 8.145, "c": 13.327, "beta": 124.56}, "sites": [["Ba", "4e", 0.1269, 0.1999, 0.4437], ["Ba", "4e", 0.2406, 0.6788, 0.4472], ["Ba", "4e", 0.3412, 0.0317, 0.2386], ["Si", "4e", 0.2249, 0.0735, 0.7498], ["O", "2a", 0, 0, 0]], "relaxed_in": "r²SCAN", "starting_structure": "a calculated one from the Alexandria database"}, "ground_state": {"method": "r²SCAN", "program": "dft", "energy_above_hull_meV_per_atom": null, "magnetic_order": "none"}, "notes_on_the_results": {"notes": ["The remaining notes are on the crystal's structure and ground state.", "In r²SCAN, a gap as narrow as this crystal's is often half the real one, or less."]}, "run_times": {"this_property": ["r²SCAN relaxation in a fixed cell for the elastic constants, 9 runs (18 atoms, 432 k-points): from 1.7 min (1 step) to 10 min (6 steps) on 16 vCPUs (AMD EPYC), summing to 63 min.", "r²SCAN single point for the elastic constants (18 atoms, 432 k-points): 54 s on 16 vCPUs (AMD EPYC).", "Together these used 17 vCPU-hours."]}}